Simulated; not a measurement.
{"formula": "Sr7H12Cl2", "space_group": "P-6", "property": "phonon spectrum", "method": {"name": "harmonic phonons by finite displacements in r²SCAN", "program": "The DFT code for the forces and phonopy 4.13 for the interpolation, with our own scripts for the force constants and sums", "known_error": "In our tests of r²SCAN on insulators without moments, the highest optical frequency at Γ, without any longitudinal shift, was typically 1.3% from the measured one (91 crystals) and the entropy at 298 K 1.2% (62), with nine in ten within about 6 and 4%, but one soft polar mode was 30% too low."}, "notes": ["The force constants are from frozen waves at 6 distinct wavevectors, on a superlattice that is at least 15 Å across.", "The LO–TO splitting is from Born charges and ε∞ found by perturbation theory with r²SCAN.", "The sums over the modes are given whether or not the crystal survives to each temperature, and leave out anharmonicity and thermal expansion.", "An instability between the calculated wavevectors could be missed, as could a weak one to a uniform strain.", "The Debye temperature is that of a Debye spectrum with the same mean frequency, and can lie far from the usual one, which rests on the sound waves.", "The dispersion's lines are in the reciprocal axes of the conventional cell, and run from Γ up to the wave that doubles the primitive cell. A point with * is interpolated, which is least sure for the lowest branches, and can make a real mode imaginary. At ζ = 0 the longitudinal modes have their shift for that direction.", "The remaining notes are on the crystal's structure and ground state.", "The gap in r²SCAN is typically 20 to 30% too narrow, by our tests."], "structure": {"cell": {"a": 9.962, "c": 3.933}, "sites": [["Sr", "1a", 0, 0, 0], ["Sr", "3j", 0.4123, 0.1077, 0], ["Sr", "3k", 0.1172, 0.7174, 0.5], ["H", "3j", 0.1188, 0.2766, 0], ["H", "3j", 0.4248, 0.3652, 0], ["H", "3k", 0.0489, 0.4396, 0.5], ["H", "3k", 0.2161, 0.113, 0.5], ["Cl", "1c", "1/3", "2/3", 0], ["Cl", "1f", "2/3", "1/3", 0.5]], "relaxed_in": "r²SCAN", "starting_structure": "a calculated one from the Materials Project"}, "values": {"has_imaginary_modes": false, "highest_frequency_cm-1": 1089, "optical_frequencies_at_gamma_cm-1": [73, 85, 85, 88, 94, 94, 100, 100, 105, 107, 109, 109, 133, 133, 140, 140, 140, 150, 153, 155, 155, 160, 171, 171, 564, 564, 589, 611, 611, 668, 706, 717, 717, 755, 755, 764, 765, 799, 799, 833, 833, 835, 857, 857, 863, 875, 897, 897, 910, 919, 919, 922, 930, 930, 974, 974, 1014, 1037, 1037, 1084], "frequencies_at_zone_boundary_cm-1": {"M": [51, 52, 54, 56, 76, 77, 81, 84, 86, 93, 99, 100, 106, 108, 122, 124, 132, 140, 142, 146, 151, 154, 157, 163, 167, 169, 176, 566, 587, 601, 610, 613, 674, 699, 730, 753, 755, 758, 763, 765, 803, 824, 825, 837, 852, 860, 865, 876, 884, 900, 905, 910, 918, 920, 921, 933, 958, 986, 996, 1010, 1053, 1067, 1089], "L": [88, 92, 92, 100, 101, 105, 106, 110, 114, 114, 120, 121, 131, 132, 136, 137, 141, 142, 142, 150, 158, 158, 161, 162, 166, 168, 176, 556, 562, 624, 633, 635, 662, 676, 680, 686, 742, 748, 755, 778, 789, 794, 812, 821, 830, 840, 842, 853, 870, 875, 888, 899, 902, 948, 972, 976, 980, 993, 998, 1007, 1008, 1019, 1032], "A": [96, 96, 101, 101, 102, 102, 106, 106, 108, 108, 114, 126, 126, 131, 139, 141, 141, 141, 141, 156, 156, 156, 161, 162, 168, 168, 173, 564, 564, 622, 622, 625, 666, 678, 678, 688, 740, 740, 764, 789, 793, 793, 818, 818, 833, 837, 837, 849, 877, 877, 905, 905, 908, 930, 964, 971, 971, 1002, 1004, 1004, 1018, 1018, 1020]}, "dispersion_cm-1": {"(ζ, 0, 0)": {"ζ = 0": [0, 0, 0, 73, 85, 85, 88, 95, 95, 100, 100, 105, 107, 109, 109, 133, 133, 140, 140, 148, 150, 153, 155, 160, 162, 171, 172, 563, 589, 606, 611, 611, 668, 706, 717, 755, 755, 764, 765, 766, 799, 830, 833, 835, 857, 857, 863, 875, 878, 897, 906, 910, 919, 919, 922, 930, 967, 974, 1002, 1014, 1037, 1080, 1084], "ζ = 1/4*": [27, 28, 45, 70, 76, 79, 82, 83, 94, 100, 101, 102, 108, 115, 119, 122, 130, 140, 142, 143, 153, 153, 158, 160, 163, 171, 174, 565, 588, 603, 610, 612, 670, 702, 724, 755, 756, 759, 764, 766, 801, 827, 829, 838, 854, 858, 865, 875, 883, 897, 906, 910, 919, 919, 920, 934, 963, 978, 1000, 1011, 1044, 1074, 1088], "ζ = 1/2": [51, 52, 54, 56, 76, 77, 81, 84, 86, 93, 99, 100, 106, 108, 122, 124, 132, 140, 142, 146, 151, 154, 157, 163, 167, 169, 176, 566, 587, 601, 610, 613, 674, 699, 730, 753, 755, 758, 763, 765, 803, 824, 825, 837, 852, 860, 865, 876, 884, 900, 905, 910, 918, 920, 921, 933, 958, 986, 996, 1010, 1053, 1067, 1089]}, "(ζ, ζ, 0)": {"ζ = 0": [0, 0, 0, 73, 85, 85, 88, 95, 95, 100, 100, 105, 107, 109, 109, 133, 133, 140, 140, 148, 150, 153, 155, 160, 162, 171, 172, 563, 589, 606, 611, 611, 668, 706, 717, 755, 755, 764, 765, 766, 799, 830, 833, 835, 857, 857, 863, 875, 878, 897, 906, 910, 919, 919, 922, 930, 967, 974, 1002, 1014, 1037, 1080, 1084], "ζ = 1/3*": [57, 57, 60, 61, 62, 62, 82, 93, 94, 100, 103, 104, 105, 106, 107, 108, 140, 142, 144, 148, 153, 154, 155, 157, 170, 171, 173, 570, 587, 597, 610, 613, 675, 698, 733, 750, 754, 760, 761, 763, 804, 823, 829, 833, 851, 862, 864, 873, 883, 907, 909, 913, 916, 918, 921, 929, 952, 993, 1001, 1002, 1058, 1062, 1089], "ζ = 1/2": [51, 52, 54, 56, 76, 77, 81, 84, 86, 93, 99, 100, 106, 108, 122, 124, 132, 140, 142, 146, 151, 154, 157, 163, 167, 169, 176, 566, 587, 601, 610, 613, 674, 699, 730, 753, 755, 758, 763, 765, 803, 824, 825, 837, 852, 860, 865, 876, 884, 900, 905, 910, 918, 920, 921, 933, 958, 986, 996, 1010, 1053, 1067, 1089]}, "(0, 0, ζ)": {"ζ = 0": [0, 0, 0, 73, 85, 85, 88, 95, 95, 100, 100, 105, 107, 109, 109, 133, 133, 140, 140, 142, 150, 155, 155, 160, 164, 171, 171, 563, 563, 611, 611, 668, 695, 706, 717, 717, 755, 755, 764, 799, 799, 809, 833, 833, 835, 857, 857, 875, 897, 897, 908, 919, 919, 922, 930, 930, 974, 974, 1006, 1014, 1037, 1037, 1084], "ζ = 1/4": [59, 59, 83, 96, 96, 100, 104, 104, 104, 109, 111, 111, 121, 121, 126, 139, 139, 142, 142, 145, 153, 155, 155, 158, 159, 159, 169, 562, 562, 614, 614, 654, 677, 695, 695, 715, 737, 748, 748, 804, 809, 809, 815, 815, 831, 848, 848, 868, 868, 871, 903, 917, 917, 926, 964, 964, 986, 993, 993, 1010, 1023, 1023, 1046], "ζ = 1/2": [96, 96, 101, 101, 102, 102, 106, 106, 108, 108, 114, 126, 126, 131, 139, 141, 141, 141, 141, 156, 156, 156, 161, 162, 168, 168, 173, 564, 564, 622, 622, 625, 666, 678, 678, 688, 740, 740, 764, 789, 793, 793, 818, 818, 833, 837, 837, 849, 877, 877, 905, 905, 908, 930, 964, 971, 971, 1002, 1004, 1004, 1018, 1018, 1020]}}, "density_of_states": {"bin_width_cm-1": 100, "percent_of_modes": [11, 32, 0, 0, 0, 3, 9, 9, 16, 12, 7]}, "mean_frequency_cm-1": 527, "mean_frequency_by_element_cm-1": {"Sr": 120, "H": 827, "Cl": 145}, "debye_temperature_of_the_mean_frequency_K": 1010, "widest_gap_cm-1": 380, "branch_groups": [{"branches": 27, "range_cm-1": [0, 176], "kinetic_energy_percent": {"Sr": 77, "Cl": 22}}, {"branches": 36, "range_cm-1": [556, 1089], "kinetic_energy_percent": {"H": 100}}], "zero_point_energy_meV_per_atom": 97.9, "vibrational_free_energy_meV_per_atom": {"50 K": 98, "100 K": 95, "200 K": 85, "298 K": 69, "600 K": -10, "1000 K": -164}, "vibrational_entropy_J_per_K_mol_atoms": {"50 K": 2.0, "100 K": 6.4, "200 K": 13.2, "298 K": 18.5, "600 K": 31.1, "1000 K": 42.5}, "isochoric_heat_capacity_J_per_K_mol_atoms": {"50 K": 4.4, "100 K": 8.3, "200 K": 11.6, "298 K": 14.9, "600 K": 20.9, "1000 K": 23.3}, "isochoric_specific_heat_at_298_K_J_per_g_K": 0.449, "mean_on_site_force_constant_N_per_m": {"Sr": 95, "H": 42, "Cl": 48}, "rms_displacement_along_one_axis_at_298_K_Å": {"Sr": 0.094, "H": 0.161, "Cl": 0.112}, "rms_displacement_along_one_axis_at_0_K_Å": {"Sr": 0.043, "H": 0.146, "Cl": 0.059}, "rms_displacement_by_axis_at_298_K_Å": {"Sr": {"c": 0.093, "perpendicular to c": 0.095}, "H": {"c": 0.162, "perpendicular to c": 0.161}, "Cl": {"c": 0.106, "perpendicular to c": 0.115}}}, "ground_state": {"method": "r²SCAN", "program": "dft", "energy_above_hull_meV_per_atom": 0, "magnetic_order": "none"}, "notes_on_the_results": {"notes": ["The optical frequencies at Γ are without the shift of the longitudinal modes, which takes none above the highest.", "The zone's boundary is listed only where a wave doubles the cell. The softest mode there has 93% of its kinetic energy on Sr, and moves the atoms mostly perpendicular to c. Sr moves furthest."]}, "run_times": {"this_property": ["r²SCAN single point (21 atoms, 96 k-points): 35 s on 4 vCPUs (Intel Xeon).", "r²SCAN single point, 158 runs: from 6 s (21 atoms, 96 k-points) to 2.0 min (84 atoms, 24 k-points) on 16 vCPUs, summing to 99 min.", "r²SCAN DFPT permittivity and Born charges with their ground state (21 atoms, 54 k-points, further k-points of its own for the field's response): 14 s on 16 vCPUs (AMD EPYC).", "phonopy, phonon spectrum and thermal properties from given force constants (21 atoms): 7 s on 4 vCPUs (AMD EPYC).", "phonopy, phonon density of states from given force constants (21 atoms): 4 s on 4 vCPUs (AMD EPYC).", "phonopy, phonon dispersion from given force constants (21 atoms): 2 s on 4 vCPUs (AMD EPYC).", "Together these used 26 vCPU-hours."]}}